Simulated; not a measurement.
{"formula": "NiRh2Ir3", "space_group": "C2/c", "property": "magnetocrystalline anisotropy and orbital moments", "method": {"name": "r²SCAN with spin–orbit coupling, in the projected form, by second variation, summed by tetrahedra", "program": "dft", "known_error": "On 20 ferromagnetic metals in our tests, given their measured structures and orders, it had the measured easy direction for 16 and the anisotropy constant within a factor of two for 10, but another order can reverse its sign. r²SCAN has no unique form for spins that can tilt. On 60 random magnets with small cells, in the DFT code but with smearing, older PAW data and coarser k-meshes, the spin–orbit part in its multicollinear form, which we trust less, differed from the projected form's by a median of 21%, and had the other sign for 6. In the projected form, second variation came within 10% of self-consistent runs for 56 of the 58 of those that had both."}, "notes": ["The anisotropy field is 2K/M, the magnetic hardness is √(K/μ₀M²), and the bound on the energy product is for a coercivity as large as that field.", "With so heavy an element, second variation can be a third off a self-consistent result.", "The anisotropy is for 0 K, and includes the dipolar energy. We haven't tested the orbital moments against measurements.", "An element's sites are numbered as they come in the structure.", "The remaining notes are on the crystal's structure and ground state.", "r²SCAN can give a metal moments that are too large, or that the real one lacks, and can choose the wrong order."], "caution": "The crystal's structure or ground state is in some doubt; see the notes after the results.", "structure": {"cell": {"a": 13.111, "b": 5.349, "c": 4.641, "beta": 90.07}, "sites": [["Ni", "4e", 0, 0.1206, 0.25], ["Rh", "8f", 0.1648, 0.1243, 0.9174], ["Ir", "4e", 0, 0.6201, 0.25], ["Ir", "8f", 0.1652, 0.374, 0.4189]], "relaxed_in": "r²SCAN", "starting_structure": "a calculated one from the Alexandria database"}, "values": {"anisotropy_constant_MJ_per_m3": 0.32, "anisotropy_energy_meV_per_magnetic_atom": 0.16, "easy_axis": "b", "hard_axis": "[0.60 0 1]", "direction_is_clear_of_the_k_point_error": true, "anisotropy_field_T": 3.2, "magnetic_hardness_parameter": 2.52, "bound_on_the_energy_product_kJ_per_m3": 13, "spin_magnetisation_T": 0.25, "orbital_moments_μB": {"spins along b": {"Ni": 0.047, "Rh": 0.02, "Ir1": 0.0, "Ir2": 0.01}, "spins along [−0.21 0 1]": {"Ni": 0.026, "Rh": 0.024, "Ir1": 0.017, "Ir2": 0.019}}}, "ground_state": {"method": "r²SCAN", "program": "dft", "energy_above_hull_meV_per_atom": 38, "magnetic_order": "ferromagnetic", "kind_of_order_is_decided_in_this_method": false}, "notes_on_the_results": {"notes": ["Spin–orbit coupling is added to the collinear state by second variation. In r²SCAN the spin moments within atomic spheres are Ni 0.84, Rh 0.26, Ir1 0.17, Ir2 0.15 μB.", "The easiest direction is b. Spins along [−0.21 0 1] cost 0.164 meV per magnetic atom more, and along [0.60 0 1], the hardest, 1.120. The barrier between the first two is K = 0.322 MJ/m³, to within about 0.125 from the k-points and how they are summed.", "In meV per magnetic atom, the energy along [−0.21 0 1] less that along b is made of +0.292 from spin–orbit coupling in second variation with smearing, −0.127 from removing the smearing and −0.001 from the dipolar fields between the atoms (without a sample's shape). Half the change in each element's spin–orbit energy is Ni −0.024, Rh −0.056, Ir +0.376. That splits what two elements cause together equally between them, and would add up to the first part if second order were exact.", "Orbital moments are means over a site's atoms, projected on orthogonalised (Löwdin) atomic orbitals, in second variation, and positive where parallel to the atom's spin.", "The dipolar part is summed over the spin density of the run without spin–orbit coupling. It leaves out each atom's field on itself, taking an atom to be all the points that lie nearest to it.", "In its projected form, r²SCAN sees the spin density only along the direction that is being tested, so a tilt of the spins away from that direction has no exchange field.", "The finest k-mesh has 6,912 points. The directions' energies are summed on it by tetrahedra, which have no smearing but converge more slowly with the k-mesh. The density, the spin and orbital moments and the elements' shares have a Gaussian smearing of 0.1 eV. The PAW data and the cutoff, of 627 eV, are the defaults of the DFT code.", "The remaining notes are on the crystal's structure and ground state.", "The magnetic order is undecided, since the lowest states are too close to rank with confidence."]}, "run_times": {"this_property": ["r²SCAN single point (12 atoms, 256 k-points, spin-polarised): 50 s on 8 vCPUs (Intel Xeon).", "NumPy and SciPy, dipolar sum over the spin density: 6 s on 8 vCPUs (Intel Xeon).", "r²SCAN single point with force-theorem magnetic anisotropy, continued from the converged state, 3 runs (12 atoms, 256 k-points, spin-polarised): from 1.8 min to 18 min (6,912-point k-mesh for the non-self-consistent bands) on 8 vCPUs (Intel Xeon), summing to 27 min.", "Together these used 3.7 vCPU-hours."]}}